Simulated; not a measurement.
{"formula": "MnGe", "space_group": "P6_3/mmc", "property": "electric field gradients and quadrupole couplings", "method": {"name": "r²SCAN", "program": "dft", "known_error": "In our tests on 74 crystals, none a known magnet or with a U, 83 quadrupole couplings lay typically 10% from the measured ones, but small ones can be far off, and in four salts with nearly degenerate d orbitals Fe's Mössbauer splittings were mostly 1.6 to 3 times too large."}, "notes": ["The gradients are for atoms at rest. Vzz is the tensor's principal value of largest size. A coupling is the size of eQVzz/h, for the isotope's tabulated quadrupole moment Q (Stone, IAEA, INDC(NDS)-0833, 2021).", "The gradients are those of the magnetic state, whose order, uneven filling of the orbitals or slight distortion can give a site a gradient or an asymmetry that the structure's symmetry forbids. Where it makes a site's atoms differ, the largest is given. An NQR line leaves out the hyperfine field of that order, which would split it.", "The remaining notes are on the crystal's structure and ground state.", "r²SCAN can give a metal moments that are too large, or that the real one lacks, and can choose the wrong order.", "r²SCAN's large moments on Mn made several metals' volumes over 5% too large in our tests."], "caution": "Some of these results are doubtful; see the notes after them.", "structure": {"cell": {"a": 3.587, "c": 5.846}, "sites": [["Mn", "2a", 0, 0, 0], ["Ge", "2c", "1/3", "2/3", 0.25]], "relaxed_in": "r²SCAN", "starting_structure": "a guess, made by putting other elements into another crystal's structure, and relaxing or resizing it with learned potentials"}, "values": {"sites": {"Mn": {"Vzz_1e21_V_per_m2": -4.55, "asymmetry": 0.0, "Vzz_axis": "along c", "isotope": "55Mn", "quadrupole_coupling_size_MHz": 36.3, "highest_NQR_line_MHz": 10.9}, "Ge": {"Vzz_1e21_V_per_m2": -1.86, "asymmetry": 0.02, "isotope": "73Ge", "quadrupole_coupling_size_MHz": 8.81, "highest_NQR_line_MHz": 1.47}}}, "ground_state": {"method": "r²SCAN", "program": "dft", "energy_above_hull_meV_per_atom": 30, "magnetic_order": "ferromagnetic"}, "notes_on_the_results": {"notes": ["By Löwdin's projections, Mn's d orbitals hold 5.66 electrons, and dxy + dx²−y² − (dxz + dyz)/2 − dz² is −0.07, with z along the axis of Vzz. These counts move charge from anions to cations, so they compare only between sites with like neighbours, and to about 0.03 electron. A positive imbalance makes Vzz more positive, but uneven p orbitals, which aren't counted, often outweigh it.", "At Ge, a coarser mesh of k-points may change the gradient by up to a quarter, or by 0.04 × 10²¹ V/m² where it is small.", "The remaining notes are on the crystal's structure and ground state.", "The crystal's relaxation began in space group Cmcm with 4 atoms in the primitive cell, and ended within 0.03 Å of the higher symmetry of space group P6_3/mmc."]}, "run_times": {"this_property": ["r²SCAN single point with electric field gradients, 2 runs (4 atoms, spin-polarised): 30 s (6,144 k-points) and 1.9 min (16,464 k-points) on 16 vCPUs (AMD EPYC).", "r²SCAN single point (4 atoms, 3,456 k-points, spin-polarised): 29 s on 16 vCPUs (AMD EPYC).", "Together these used 46 vCPU-minutes."]}}